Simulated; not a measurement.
{"formula": "Ba2V4Te3O18", "space_group": "C2/c", "property": "the gap and the moments in a hybrid functional", "method": {"name": "a hybrid functional, starting from the crystal as relaxed in r²SCAN", "program": "dft", "settings": {"hybrid": "B3LYP"}, "run_in": "B3LYP", "as_run": ["The DFT code calculated the crystal as relaxed in r²SCAN, with no atom moved, in B3LYP, which has 20% exact exchange at every range, with parameters fitted to molecules."], "in_general": "Bands and any moments are made self-consistent in the hybrid from the ground state's magnetic order, with atoms held and without spin–orbit coupling. The less a crystal screens, the more exact exchange it needs. In our tests against 125 nonmagnetic solids' measured gaps, HSE06 was mostly nearer where PBE0 gave under 5 eV, which averaged 0.5 too wide. PBE0 was nearer above. Beyond 6.5 eV both fell short. The DFT code gives the levels and the moments, and our own scripts find the band edges among them."}, "notes": ["The DFT code calculated the crystal as relaxed in r²SCAN, with no atom moved, in B3LYP, which has 20% exact exchange at every range, with parameters fitted to molecules."], "structure": {"cell": {"a": 19.897, "b": 5.672, "c": 14.824, "beta": 99.09}, "sites": [["Ba", "8f", 0.1648, 0.0761, 0.2937], ["V", "8f", 0.0169, 0.1014, 0.101], ["V", "8f", 0.2264, 0.0269, 0.0881], ["Te", "4e", 0, 0.635, 0.25], ["Te", "8f", 0.1102, 0.3965, 0.9681], ["O", "8f", 0.0264, 0.1814, 0.9822], ["O", "8f", 0.0442, 0.1438, 0.6848], ["O", "8f", 0.054, 0.2205, 0.3764], ["O", "8f", 0.0793, 0.278, 0.1483], ["O", "8f", 0.0909, 0.3157, 0.843], ["O", "8f", 0.167, 0.1209, 0.9872], ["O", "8f", 0.1962, 0.1863, 0.6443], ["O", "8f", 0.1942, 0.4258, 0.4359], ["O", "8f", 0.2371, 0.252, 0.1593]], "relaxed_in": "r²SCAN", "starting_structure": "a measured one from the Crystallography Open Database"}, "values": {"band_gap_by_B3LYP_in_eV": 4.54}, "notes_on_the_results": {"notes": ["Band gap (B3LYP): 4.54 eV, indirect, from the zone-boundary point k = (0.5, 0.5, 0) to a point near k = (0, 0.14, 0). The least direct gap is 4.59 eV, at the zone-boundary point k = (0.5, 0.5, 0). r²SCAN's own gap is 3.20 eV, and its least direct gap is 3.23 eV. Here k is in the reciprocal axes of the conventional cell."]}, "run_times": {"this_calculation": ["B3LYP single point with band energies (54 atoms, 10 k-points, bands at 5 k-points): 74 s on 32 vCPUs (AMD EPYC)."]}}